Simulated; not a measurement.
{"formula": "V2C", "space_group": "Pbcn", "property": "the elastic constants, and the bulk, shear and Young's moduli, in a hybrid", "method": {"name": "small strains in a hybrid, starting from the crystal as relaxed in PBE0", "program": "dft", "run_in": "PBE0", "as_run": ["The DFT code strained the relaxed crystal in PBE0. Its stresses are corrected for a coarse k-mesh by runs of r²SCAN. r²SCAN has next to no gap there, so that correction is rough. With unscreened exchange a metal's shear constants may be further off."], "in_general": "The crystal is strained slightly along each independent direction, in the hybrid that relaxed it and its own magnetic order. Each cell's atoms are relaxed on a coarse k-mesh, and r²SCAN's change of stress on a fine one corrects for that, except in a magnetic or correlated insulator, or where a strain nearly closes r²SCAN's gap. The moduli are Hill's means at 0 K. The DFT code relaxes the crystal and each strained cell's atoms, and gives the stresses. Our own scripts combine them and fit the constants.", "caveats": ["Those differ slightly, which adds to the error of any difference between the runs, and can by itself fail a check."]}, "caution": "Some of these results are doubtful; see the notes after them.", "values": {"bulk_modulus_in_GPa": 286, "shear_modulus_in_GPa": 148, "Young's_modulus_in_GPa": 378}, "structure": {"cell": {"a": 4.44, "b": 5.764, "c": 4.931}, "sites": [["V", "8d", 0.2371, 0.1148, 0.0746], ["C", "4c", 0, 0.3767, 0.25]], "relaxed_in": "PBE0", "starting_structure": "a measured one from the Crystallography Open Database"}, "notes_on_the_results": {"notes": ["The DFT code strained the relaxed crystal in PBE0. Its stresses are corrected for a coarse k-mesh by runs of r²SCAN. r²SCAN has next to no gap there, so that correction is rough. With unscreened exchange a metal's shear constants may be further off.", "Elastic constants in GPa (atoms relaxed under strains of about 2%, x along a and y in the plane of a and b): C₁₁ = 524, C₁₂ = 177, C₁₃ = 161, C₂₂ = 443, C₂₃ = 226, C₃₃ = 477, C₄₄ = 159, C₅₅ = 137, C₆₆ = 159.", "A polycrystal, by Hill's mean: bulk modulus 286 GPa, shear modulus 148 GPa, Young's modulus 378 GPa, Poisson's ratio 0.28.", "With 192 k-points on the coarse mesh in place of 108, the bulk and shear moduli are 286 and 141 GPa, and single strains' stiffnesses move by up to 8%.", "Held at the hybrid's lattice and not its own, and with its atoms relaxed, r²SCAN gives a bulk modulus of 289 GPa and a shear modulus of 138 GPa."], "on_the_method": {"caveats": ["With 192 k-points on the coarse mesh in place of 108, the bulk and shear moduli are 286 and 141 GPa, and single strains' stiffnesses move by up to 8%."]}}, "run_times": {"this_calculation": ["r²SCAN relaxation in a fixed cell for the elastic constants, 7 runs (12 atoms, 1,560 k-points): from 64 s to 3.5 min (both of those: 5 steps) on 16 vCPUs, summing to 16 min.", "PBE0 relaxation in a fixed cell for the elastic constants, 6 runs (12 atoms, 108 k-points): from 2.9 min (4 steps) to 11 min (5 steps) on 16 vCPUs, summing to 37 min.", "r²SCAN single point for the elastic constants, 12 runs (12 atoms): from 9 s (108 k-points) to 13 s (192 k-points) on 4 vCPUs (AMD EPYC), summing to 2.2 min.", "r²SCAN single point for the elastic constants, 6 runs (12 atoms, 1,560 k-points): 15 to 55 s each on 16 vCPUs, summing to 2.9 min.", "PBE0 single point for the elastic constants, 6 runs (12 atoms, 192 k-points): 2.0 to 4.7 min each on 16 vCPUs, summing to 20 min.", "Together these used 20 vCPU-hours."]}}